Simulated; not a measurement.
{"formula": "SrLaAuTe2S", "space_group": "Cmcm", "property": "effective masses", "method": {"name": "r²SCAN+rVV10 without spin–orbit coupling or phonons, as the bare bands' conductivity masses, averaged over each edge's carriers at 300 K", "program": "The DFT code and BoltzTraP2 26.3.1", "known_error": "In our tests against HSE06 with spin–orbit coupling, r²SCAN's mean masses were 8% off for the electrons of 12 semiconductors and 13% off for the holes of nine, which were mostly too light."}, "notes": ["A carrier's mass is the harmonic mean over directions.", "The distance to the next band is the least at one k-point, among the states within 0.1 eV of the edge.", "Spin–orbit coupling on its heavy atoms can change the masses markedly.", "Coordinates of k are in the reciprocal axes of the conventional cell.", "The remaining notes are on the crystal's structure and ground state.", "Without spin–orbit coupling, a narrow gap in r²SCAN+rVV10 of a compound of Sb, Te, Hg or Tl can be too wide as well as too narrow.", "With spin–orbit coupling a gap in r²SCAN+rVV10 is usually too narrow, so it needn't be nearer the real one than the gap without."], "caution": "Some of these results are doubtful; see the notes after them.", "values": {"electron_mass_mₑ": 0.43, "electron_masses_by_direction_mₑ": {"along a": 0.28, "along c": 0.53, "along b": 0.66}, "electron_density_of_states_mass_mₑ": 0.51, "effective_density_of_conduction_states_at_300_K_per_cm3": 9.2e+18, "conduction_bottom_at": "zone-boundary point k = (0, 1, 0)", "distance_to_the_next_conduction_band_eV": 0.1, "hole_mass_mₑ": 0.69, "hole_masses_by_direction_mₑ": {"along a": 0.47, "along b": 0.65, "along c": 1.5}, "hole_density_of_states_mass_mₑ": 1.1, "effective_density_of_valence_states_at_300_K_per_cm3": 3e+19, "valence_top_at": "Γ", "distance_to_the_next_valence_band_eV": 0.0}, "structure": {"cell": {"a": 4.384, "b": 14.563, "c": 10.844}, "sites": [["Sr", "4c", 0, 0.2769, 0.25], ["La", "4a", 0, 0, 0], ["Au", "4c", 0, 0.5228, 0.25], ["Te", "8f", 0, 0.346, 0.5662], ["S", "4c", 0, 0.923, 0.25]], "relaxed_in": "r²SCAN+rVV10", "starting_structure": "a calculated one from the Open Quantum Materials Database"}, "ground_state": {"method": "r²SCAN+rVV10", "program": "dft", "energy_above_hull_meV_per_atom": 98, "magnetic_order": "none"}, "notes_on_the_results": {"notes": ["Two bands meet at the valence top, to within 5 meV.", "HSE06 puts the conduction bottom at Γ, so the electrons' masses may differ from these."]}, "run_times": {"this_property": ["r²SCAN+rVV10 single point with band energies, 6 runs (12 atoms, 48 k-points): from 6 s (bands at 42 k-points) to 24 s (bands at 320 k-points) on 16 vCPUs (AMD EPYC), summing to 1.7 min.", "BoltzTraP2, band interpolation and Boltzmann transport (12 atoms, 6 bands, 688 irreducible k-points): 13 s on 4 vCPUs (Intel Xeon).", "Together these used 28 vCPU-minutes."]}}